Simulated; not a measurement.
{"formula": "SrAuF6", "space_group": "P-1", "property": "magnetic ground state among collinear orders", "method": {"name": "r²SCAN", "program": "dft", "known_error": "On insulators without a U in our tests, it told rightly whether a magnet has a net moment or is an antiferromagnet in 124 of 135, missed measured ordered moments by 0.4 μB on average, and gave an order to 9 of 22 that really have none. Its competing phases and elements may have used one too. Put on one zero, their energies agreed within 0.13 meV per atom in nine of ten, but about one magnetic run in fifty ended in another state."}, "notes": ["The moments are spins alone, and a site's is that within a sphere whose radius is about 0.4 of its atom's shortest bond.", "A label such as F3 counts that element's sites, in the structure's order.", "The values with spin–orbit coupling rest on a further run, with no atom moved and the spins started along c. All the others leave it out."], "caution": "Some of these results are doubtful; see the notes after them.", "structure": {"cell": {"a": 4.472, "b": 4.907, "c": 6.113, "alpha": 99.79, "beta": 126.64, "gamma": 83.08}, "sites": [["Sr", "1a", 0, 0, 0], ["Au", "1g", 0, 0.5, 0.5], ["F", "2i", 0.1182, 0.5643, 0.2559], ["F", "2i", 0.2822, 0.1548, 0.5415], ["F", "2i", 0.4178, 0.7561, 0.8646]], "relaxed_in": "r²SCAN", "starting_structure": "a calculated one from the Open Quantum Materials Database"}, "values": {"magnetic_order": "antiferromagnetic", "kind_of_order_is_decided_in_this_method": true, "net_moment_μB_per_formula_unit": 0.0, "site_moments_μB": {"Au": [0.39, -0.39], "F3": [0.2, -0.2]}, "with_spin_orbit": {"sizes_of_spin_moments_μB": {"Au": 0.38, "F": {"from": 0.02, "to": 0.2}}}, "without_it_on_the_same_k_points": {"sizes_of_spin_moments_μB": {"Au": 0.39, "F": {"from": 0.02, "to": 0.2}}}, "list_of_orders": [{"order": "the ground state's order (spins opposed in none of the Au–Au pairs at 4.47 Å, all at 4.91 Å and none at 4.97 Å)", "energy_meV_per_magnetic_atom": -9.5}, {"order": "spins opposed in none of the Au–Au pairs at 4.47 Å, none at 4.91 Å and all at 4.97 Å", "energy_meV_per_magnetic_atom": -9.4}, {"order": "spins opposed in all of the Au–Au pairs at 4.47 Å, none at 4.91 Å and all at 4.97 Å", "energy_meV_per_magnetic_atom": -9.3}, {"order": "spins opposed in all of the Au–Au pairs at 4.47 Å, all at 4.91 Å and none at 4.97 Å", "energy_meV_per_magnetic_atom": -9.2}, {"order": "parallel spins", "energy_meV_per_magnetic_atom": 0}]}, "ground_state": {"method": "r²SCAN", "program": "dft", "energy_above_hull_meV_per_atom": 26}, "notes_on_the_results": {"notes": ["By their coarse meshes of k-points, the list's energies can be several meV off.", "The crystal's relaxation moved far from the starting structure.", "Spins are parallel out to 4.47 Å, and opposed in all of the Au–Au pairs at 4.91 Å and in none at 4.97 Å. The spins form alternating (010) layers, 4.8 Å apart.", "This is the lowest state found from 13 collinear starts. The list's distances and energies, per Au, are from rougher runs with fewer k-points, on the structure relaxed from parallel spins. With the full k-points, and relaxed only where that promised a gain, this state lies 9.4 meV per Au below parallel spins. Relaxing this order promised next to no gain, so its structure is the one to which the parallel start relaxed. The list leaves out further states, from −0.2 up.", "Without a U, the gap in r²SCAN of a compound with moments on an open d shell can be several times too narrow."]}}